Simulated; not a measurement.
{"formula": "CrNi12Ga3", "space_group": "P4/mmm", "property": "magnetic ground state among collinear orders", "method": {"name": "r²SCAN", "program": "dft", "known_error": "On metals of V to Ni other than oxides and halides in our tests, it told rightly whether a magnet has a net moment or is an antiferromagnet in 82 of 96, made strong magnets' net moments 14% too large on average, and gave moments to 13 of 22 that have no magnetic order. Its competing phases and elements may have used any of our builds. Put on one zero, their energies agreed within 0.13 meV per atom in nine of ten, but about one magnetic run in fifty ended in another state."}, "notes": ["The moments are spins alone, and a site's is that within a sphere whose radius is about 0.4 of its atom's shortest bond.", "A label such as Ni1 counts that element's sites, in the structure's order.", "Moments that are too large can reverse the polarisation's sign, as they do in iron.", "In our tests r²SCAN made most magnetic metals' net moments too large, a few by over half. A weak moment can be several times too large, and even a large one may not be real."], "caution": "Some of these results are doubtful; see the notes after them.", "values": {"magnetic_order": "ferrimagnetic", "kind_of_order_is_decided_in_this_method": true, "net_moment_μB_per_formula_unit": 0.75, "magnetisation_T": 0.049, "site_moments_μB": {"Cr": -2.28, "Ni1": 0.1, "Ni2": 0.39, "Ni3": 0.31, "Ni4": 0.26, "Ni5": 0.36}, "spin_polarisation_at_fermi_level_percent": -72, "list_of_orders": [{"order": "parallel spins on Cr with Ni2, Ni3, Ni4 and Ni5 opposed", "energy_meV_per_magnetic_atom": -68}, {"order": "spins opposed in none of the Cr–Cr pairs at 3.54 Å, none at 5.00 Å and all at 14.08 Å", "energy_meV_per_magnetic_atom": -35}, {"order": "parallel spins", "energy_meV_per_magnetic_atom": 0}, {"order": "spins opposed in half of the Cr–Cr pairs at 3.54 Å, half at 5.00 Å and all at 14.08 Å", "energy_meV_per_magnetic_atom": 17.8}, {"order": "spins opposed in all of the Cr–Cr pairs at 3.54 Å, none at 5.00 Å and all at 14.08 Å", "energy_meV_per_magnetic_atom": 20}]}, "structure": {"cell": {"a": 3.535, "c": 14.108}, "sites": [["Cr", "1a", 0, 0, 0], ["Ni", "1c", 0.5, 0.5, 0], ["Ni", "1d", 0.5, 0.5, 0.5], ["Ni", "2h", 0.5, 0.5, 0.2489], ["Ni", "4i", 0, 0.5, 0.1233], ["Ni", "4i", 0, 0.5, 0.3746], ["Ga", "1b", 0, 0, 0.5], ["Ga", "2g", 0, 0, 0.2505]], "relaxed_in": "r²SCAN", "starting_structure": "a calculated one from the Alexandria database"}, "ground_state": {"method": "r²SCAN", "program": "dft", "energy_above_hull_meV_per_atom": 0}, "notes_on_the_results": {"notes": ["By their coarse meshes of k-points, the list's energies can be several meV off.", "The polarisation is averaged over about 0.1 eV, and is negative since it favours the minority spin.", "This is the lowest state found from nine collinear starts. The list's distances and energies, per Cr, are from rougher runs with fewer k-points, on the structure relaxed from parallel spins. With the full k-points, and relaxed only where that promised a gain, the best other state whose large spins aren't parallel lies 35 meV per Cr higher. The list leaves out further states, from +21 up."]}}